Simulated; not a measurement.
{"material": "amorphous Hf₃₇Al₃₃La₃₀ oxide", "nominal_atomic_percent": {"Al": 12.29, "Hf": 13.78, "La": 11.17, "O": 62.76}, "how_its_cells_were_made": "The learned potential PET-MAD-S 1.6 cooled 6 melts of about 102 atoms (starting temperature 4300 to 4500 K) at 94 to 99 K/ps, with its pressure corrected to DFT's, to 45% of their starting temperature, and then to 300 K in a few ps. VASP, in r²SCAN+rVV10 without spin, then relaxed each glass's atoms and volume at 0 K. Springs kept the hot anions from pairing. So fast a quench leaves more disorder than a real glass has, and the composition may really crystallise or unmix.", "cell": "Number 1 of 6. One cell's values scatter about the glass's.", "atoms_in_the_cell": {"Al": 13, "Hf": 14, "La": 11, "O": 64}, "structure": {"method": "A learned potential's quench, last relaxed in r²SCAN+rVV10 by our DFT code.", "cubic_cell_side_angstrom": 11.124, "positions_angstrom": {"Al": [[8.36, 3.85, 9.12], [2.24, 9.72, 2.26], [7.42, 5.85, 10.61], [0.64, 4.89, 6.1], [8.73, 8.55, 4.86], [7.16, 9.46, 2.36], [2.81, 0.95, 3.94], [7.06, 8.66, 7.26], [1.86, 5.88, 8.37], [8.48, 0.61, 5.77], [9.72, 3.17, 6.84], [5.93, 3.14, 7.48], [0.55, 1.49, 5.91]], "Hf": [[5.17, 0.51, 6.41], [6.47, 1.69, 3.26], [4.34, 7.57, 0.51], [2.92, 3.08, 7.86], [7.55, 0.91, 9.29], [10.55, 6.05, 3.33], [8.34, 9.34, 10.69], [5.27, 5.78, 8.45], [1.09, 8.69, 10.38], [3.99, 8.66, 8.13], [6.63, 6.54, 2.58], [1.23, 5.41, 0.11], [10.07, 10.25, 8.28], [2.05, 0.04, 8.15]], "La": [[1.07, 8.22, 5.75], [4.16, 4.52, 4.74], [8.96, 3.64, 1.45], [4.84, 4.04, 0.59], [4.71, 11.02, 0.7], [4.6, 8.84, 4.36], [7.62, 5.19, 5.45], [10.26, 11.03, 2.74], [0.1, 1.91, 10.23], [1.22, 3.0, 2.46], [9.67, 6.86, 8.49]], "O": [[2.06, 9.23, 3.9], [1.02, 1.05, 4.27], [6.84, 1.1, 5.27], [10.24, 8.77, 9.96], [7.4, 8.37, 3.68], [1.9, 4.37, 9.31], [5.66, 4.85, 6.69], [2.3, 1.46, 6.69], [9.77, 1.81, 5.65], [8.05, 7.44, 10.59], [8.12, 9.2, 8.54], [8.98, 10.31, 4.86], [2.64, 4.36, 1.08], [7.56, 2.66, 10.18], [3.2, 2.67, 3.77], [6.06, 10.75, 2.71], [4.55, 2.59, 6.46], [2.73, 0.33, 2.25], [8.05, 7.62, 6.23], [9.82, 4.87, 6.22], [10.23, 7.87, 4.27], [4.7, 6.08, 1.92], [7.29, 5.36, 8.81], [2.41, 7.24, 0.22], [0.29, 0.07, 7.02], [6.02, 1.41, 8.08], [9.87, 3.03, 8.61], [0.62, 6.28, 7.21], [5.48, 6.15, 10.46], [0.96, 9.55, 1.09], [2.54, 4.73, 6.74], [7.05, 5.1, 1.09], [2.0, 9.0, 8.47], [10.4, 8.66, 7.19], [6.73, 10.7, 10.53], [3.98, 10.68, 7.82], [8.65, 9.78, 1.52], [0.49, 3.17, 6.57], [2.4, 1.65, 9.31], [0.7, 6.7, 9.65], [6.28, 8.23, 1.39], [8.28, 1.64, 2.68], [0.11, 6.3, 1.55], [8.58, 0.37, 7.52], [5.7, 6.44, 4.34], [3.45, 8.23, 6.2], [3.82, 9.05, 1.86], [3.43, 6.66, 8.56], [4.09, 0.1, 4.78], [5.81, 7.67, 7.99], [1.03, 5.72, 4.56], [10.45, 4.03, 3.19], [10.85, 1.48, 1.38], [9.0, 4.93, 10.42], [9.28, 0.12, 10.02], [5.43, 2.0, 1.5], [4.24, 9.06, 10.21], [6.25, 3.62, 3.88], [6.05, 9.77, 6.34], [8.46, 5.82, 3.25], [0.08, 3.81, 0.41], [7.77, 3.32, 7.3], [0.67, 10.73, 9.59], [4.74, 3.75, 8.84]]}}, "density": {"method": "The volume that VASP's r²SCAN+rVV10 gave after the learned potential's quench.", "known_error": "It was 4% from the measured density (root mean square) in 45 oxide glasses and dense films.", "g_per_cm3": 6.52}, "thermal_conductivity": {"method": "Calculated by the harmonic theory of Allen and Feldman, in r²SCAN+rVV10 without spin, by our plane-wave PAW DFT code. That relaxed the cell's atoms again at its volume, to 0.003 eV/Å, and found its force constants by perturbation theory, at 500 eV and Γ. They were interpolated to 4×4×4 wavevectors, with the long-ranged forces of the Born charges. A mode's diffusivity sums its couplings to the others by the heat flux, and we gave that sum's delta function a Gaussian's standard deviation of 1.1 meV, which is four spacings of the lower half of the modes. The modes have Bose–Einstein statistics, and the structure is frozen at every temperature. Anharmonicity, the long free paths of sound waves, any electrons' heat and a film's interfaces are left out.", "known_error": "It usually reads low, and it failed its check on films. For about 55 bulk oxide glasses at room temperature, it gave a median 0.8 of the measured value, and 0.65 to 1.1 for eight in ten. About a quarter of those were measured as diffusivities, which we multiplied by our own heat capacities. For 19 oxide and nitride films the median was 0.8 too, but that range was 0.5 to 1.6, and it predicted the changes between one laboratory's films no better than assuming none. In–Zn and In–Ga–Zn oxides read 0.45 to 0.75, and no oxide of Hf or Zr could be checked. Other temperatures are nearly unchecked, and the cold values can be much lower still, as Si₃N₄'s was at 100 K.", "at_300_k_w_per_m_k": 0.764, "along_x_y_and_z_at_300_k_w_per_m_k": [0.803, 0.784, 0.707], "by_temperature_w_per_m_k": {"100 K": 0.366, "150 K": 0.511, "200 K": 0.623, "250 K": 0.705, "300 K": 0.764, "400 K": 0.84, "500 K": 0.882, "600 K": 0.908}}, "dielectric_response": {"method": "Perturbation theory in r²SCAN+rVV10 by our DFT code, on a shifted 2×2×2 mesh, with the ions' part from the harmonic modes at Γ. One soft mode can dominate that part in a cell.", "known_error": "These weren't themselves checked against measurements. In 356 oxide cells both constants were a median 2% above those of a method in VASP, whose static constant erred by about 25% against measured oxides. That one was 1.6 to 1.8 times too high for five of nine films with much La or Zr, and only 0.4 to 0.6 of the four highest measured constants, those of Nb₂O₅, SrTa₂O₆, LaLuO₃ and a bismuth borate.", "electronic_dielectric_constant": 3.76, "static_dielectric_constant": 17.8, "mean_born_charges_e": {"Al": 2.82, "Hf": 4.7, "La": 4.13, "O": -2.31}}, "run_times": ["r²SCAN+rVV10 relaxation, perturbation theory with a field and Allen–Feldman sums in our DFT code (102 atoms): 667 s on 16 vCPUs (AMD EPYC)."]}